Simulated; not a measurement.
{"series": "surface segregation, as the strain changes (dopant: Pb; crystal: Si; face: (001)-2×1; cover: none)", "what_changes": "the strain", "about": "These values are gathered from the members' own records, and the series may have further members that aren't given here. A pair of members is compared in the methods that have both. The methods disagree on it if two put it in opposite orders, each by more than any stated margin, and it's otherwise too close to tell if one is within that margin. Signs are counted likewise. A percentage is null where the mean size is within the margin. Agreement between methods doesn't show that they're right.", "quantities": [{"quantity": "the segregation energy from a deep layer to the lowest site in the outermost layer of the atoms that it replaces, with any cover left in place, in eV", "methods_and_checks": ["Plane-wave PAW DFT on slabs in the DFT code, with no zero-point terms. The structures were relaxed with r²SCAN+rVV10, and any other method is a single point on those. This sort of step missed our check against measurements. Against 6 measured segregation enthalpies on Si(001) and Ge(001), r²SCAN+rVV10 was off by 0.29 eV on average (53% of their mean size), and too low in 4. On the same structures the error was 0.30 eV (53%) in HSE06-D3(BJ), 0.26 eV (47%) in rev-vdW-DF2, 0.28 eV (51%) in RPBE. Of 9 differences over 0.3 eV between those cases, r²SCAN+rVV10 had the right sign in 8, and was off by 0.39 eV (72%) on average. The references are all one laboratory's, from growth that may not have reached equilibrium, and no compound was checked. RPBE has no dispersion term, so can put a state that dispersion binds, as it does a large adsorbed molecule, far too high. The methods' agreement is therefore also counted without it. "], "members": [{"member": "strained by −3.0% in its plane", "r²SCAN+rVV10": -1.96, "HSE06-D3(BJ)": -1.87, "rev-vdW-DF2": -2.04, "RPBE": -2.12}, {"member": "strained by −1.5% in its plane", "r²SCAN+rVV10": -1.86, "HSE06-D3(BJ)": -1.75, "rev-vdW-DF2": -1.93, "RPBE": -2.02}, {"member": "none", "r²SCAN+rVV10": -1.75, "HSE06-D3(BJ)": -1.64, "rev-vdW-DF2": -1.83, "RPBE": -1.92}, {"member": "strained by +1.5% in its plane", "r²SCAN+rVV10": -1.66, "HSE06-D3(BJ)": -1.54, "rev-vdW-DF2": -1.73, "RPBE": -1.82}, {"member": "strained by +3.0% in its plane", "r²SCAN+rVV10": -1.54, "HSE06-D3(BJ)": -1.44, "rev-vdW-DF2": -1.65, "RPBE": -1.75}], "agreement": {"margin": 0.03, "all methods but RPBE": {"on_each_member's_sign": {"agree": 5, "disagree": 0}, "on_each_pair's_order": {"agree": 10, "disagree": 0}}, "all methods": {"on_each_member's_sign": {"agree": 5, "disagree": 0}, "on_each_pair's_order": {"agree": 10, "disagree": 0}}, "HSE06-D3(BJ) against r²SCAN+rVV10": {"on_each_member's_sign": {"agree": 5, "disagree": 0}, "on_each_pair's_order": {"agree": 10, "disagree": 0}, "mean_difference": 0.106, "mean_absolute_difference_as_percent_of_the_mean_size": 6.0, "mean_absolute_difference_in_changes_between_members_as_percent_of_their_mean_size": 6.7}, "rev-vdW-DF2 against r²SCAN+rVV10": {"on_each_member's_sign": {"agree": 5, "disagree": 0}, "on_each_pair's_order": {"agree": 10, "disagree": 0}, "mean_difference": -0.082, "mean_absolute_difference_as_percent_of_the_mean_size": 4.7, "mean_absolute_difference_in_changes_between_members_as_percent_of_their_mean_size": 8.7}, "RPBE against r²SCAN+rVV10": {"on_each_member's_sign": {"agree": 5, "disagree": 0}, "on_each_pair's_order": {"agree": 10, "disagree": 0}, "mean_difference": -0.172, "mean_absolute_difference_as_percent_of_the_mean_size": 9.8, "mean_absolute_difference_in_changes_between_members_as_percent_of_their_mean_size": 10.6}}}, {"quantity": "the segregation energy from a deep layer to the lowest site in the second outermost layer of the atoms that it replaces, with any cover left in place, in eV", "methods_and_checks": ["Plane-wave PAW DFT on slabs in the DFT code, with no zero-point terms. The structures were relaxed with r²SCAN+rVV10, and any other method is a single point on those. This sort of step missed our check against measurements. Against 6 measured segregation enthalpies on Si(001) and Ge(001), r²SCAN+rVV10 was off by 0.29 eV on average (53% of their mean size), and too low in 4. On the same structures the error was 0.30 eV (53%) in HSE06-D3(BJ), 0.26 eV (47%) in rev-vdW-DF2, 0.28 eV (51%) in RPBE. Of 9 differences over 0.3 eV between those cases, r²SCAN+rVV10 had the right sign in 8, and was off by 0.39 eV (72%) on average. The references are all one laboratory's, from growth that may not have reached equilibrium, and no compound was checked. RPBE has no dispersion term, so can put a state that dispersion binds, as it does a large adsorbed molecule, far too high. The methods' agreement is therefore also counted without it. "], "members": [{"member": "strained by −3.0% in its plane", "r²SCAN+rVV10": -0.64, "HSE06-D3(BJ)": -0.44, "rev-vdW-DF2": -0.74, "RPBE": -0.78}, {"member": "strained by −1.5% in its plane", "r²SCAN+rVV10": -0.55, "HSE06-D3(BJ)": -0.37, "rev-vdW-DF2": -0.66, "RPBE": -0.69}, {"member": "none", "r²SCAN+rVV10": -0.49, "HSE06-D3(BJ)": -0.36, "rev-vdW-DF2": -0.59, "RPBE": -0.61}, {"member": "strained by +1.5% in its plane", "r²SCAN+rVV10": -0.46, "HSE06-D3(BJ)": -0.38, "rev-vdW-DF2": -0.54, "RPBE": -0.55}, {"member": "strained by +3.0% in its plane", "r²SCAN+rVV10": -0.42, "HSE06-D3(BJ)": -0.36, "rev-vdW-DF2": -0.52, "RPBE": -0.54}], "agreement": {"margin": 0.03, "all methods but RPBE": {"on_each_member's_sign": {"agree": 5, "disagree": 0}, "on_each_pair's_order": {"agree": 4, "disagree": 0, "too_close_to_tell": 6}}, "all methods": {"on_each_member's_sign": {"agree": 5, "disagree": 0}, "on_each_pair's_order": {"agree": 4, "disagree": 0, "too_close_to_tell": 6}}, "HSE06-D3(BJ) against r²SCAN+rVV10": {"on_each_member's_sign": {"agree": 5, "disagree": 0}, "on_each_pair's_order": {"agree": 4, "disagree": 0, "too_close_to_tell": 6}, "mean_difference": 0.13, "mean_absolute_difference_as_percent_of_the_mean_size": 25.4, "mean_absolute_difference_in_changes_between_members_as_percent_of_their_mean_size": 71.7}, "rev-vdW-DF2 against r²SCAN+rVV10": {"on_each_member's_sign": {"agree": 5, "disagree": 0}, "on_each_pair's_order": {"agree": 8, "disagree": 0, "too_close_to_tell": 2}, "mean_difference": -0.098, "mean_absolute_difference_as_percent_of_the_mean_size": 19.1, "mean_absolute_difference_in_changes_between_members_as_percent_of_their_mean_size": 11.3}, "RPBE against r²SCAN+rVV10": {"on_each_member's_sign": {"agree": 5, "disagree": 0}, "on_each_pair's_order": {"agree": 8, "disagree": 0, "too_close_to_tell": 2}, "mean_difference": -0.122, "mean_absolute_difference_as_percent_of_the_mean_size": 23.8, "mean_absolute_difference_in_changes_between_members_as_percent_of_their_mean_size": 22.6}}}]}